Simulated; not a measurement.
{"formula": "Mo2RhPd", "space_group": "P4/mmm", "property": "Bader charges", "method": {"name": "r²SCAN, with Bader's analysis of the density", "program": "our DFT code", "known_error": "In our tests on over 100 crystals, our DFT code's and VASP's mean charges of an element differed by 0.01 e in the median, and by about 0.3 e at most, in perchlorates, where our DFT code's match a calculation with all the electrons."}, "notes": ["A Bader charge is not an oxidation state: in a salt it's usually smaller, and in an alloy it also counts how the atoms share the space.", "Our own script averages the atoms' charges, and gives any maximum of the density on a bond between two like atoms of a non-metal or metalloid to those atoms.", "Electrons between the atoms, as in an electride, count as an atom's unless the density has a maximum there."], "structure": {"cell": {"a": 2.706, "c": 8.051}, "sites": [["Mo", "2g", 0, 0, 0.243], ["Rh", "1c", 0.5, 0.5, 0], ["Pd", "1d", 0.5, 0.5, 0.5]], "relaxed_in": "r²SCAN", "starting_structure": "a calculated one from the Alexandria database"}, "values": {"mean_charges_e": {"Mo": 0.63, "Rh": -0.65, "Pd": -0.62}, "mean_basin_volumes_Å3": {"Mo": 13.8, "Rh": 15.3, "Pd": 16.0}}, "ground_state": {"method": "r²SCAN", "program": "our DFT code", "energy_above_hull_meV_per_atom": 61, "magnetic_order": "none"}, "repeats": [{"of": "Bader's analysis", "report": ["The program critic2 divided VASP's r²SCAN density of our DFT code's structure among the atoms by Bader's method.", "Bader charges, in e, as each element's mean: Mo +0.62, Rh −0.64 and Pd −0.61."]}], "run_times": {"this_property": ["Our DFT code, r²SCAN single point with Bader charges (4 atoms, 3,468 k-points): 22 s on 4 vCPUs (AMD EPYC)."]}}